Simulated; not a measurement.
{"formula": "Ba3Ca2As4", "space_group": "C2/m", "property": "orbital make-up of the electronic states", "method": {"name": "r²SCAN+rVV10, with Löwdin's projections of the states", "program": "our DFT code", "known_error": "In our tests on 61 crystals, our DFT code and VASP agreed within 0.05 eV on a centre and 1 point on a share nine times in ten, but another choice of orbitals often changes a share by 10 to 60% of itself, and typically moves a centre by 0.1 eV, or by 0.3 for an early metal's d and 0.7 for a metal's p."}, "notes": ["Our DFT code projects the states on free atoms' orbitals, made orthogonal by Löwdin's method, and our own script averages over energy, so counts and shares are approximate.", "A shell's centre is the mean energy of the middle 80% of its filled states, over all its element's atoms, and its marks are the means around their 10% and 90% points. Its count includes its share of the bonds, so a formally empty shell has one too.", "Energies are from the Fermi level, and states are counted down to −17 eV. A shell may have gaps between its marks, so its centre is a mean and needn't be a level. Weight in a distant band can pull a mark far out, and the centre too.", "Densities of states are of both spins, and are converged to about 5%, except beside narrow peaks and in dips. Those at the Fermi level are averaged over about 0.1 eV, so beside a steep edge they take in its tail.", "The rest of the states lies in shells that aren't named, such as most elements' outer s, or in no orbital, as between the atoms. Most metals' empty p shells aren't projected on, so their neighbours' counts and shares take in part of that weight.", "The empty d shells of Ba and Ca are projected on for the shares, and not for the counts.", "The d shells of Ba and Ca are wide enough to take in part of the neighbours' states, so their weight at the Fermi level can be too high.", "These states are calculated without spin–orbit coupling, which would split Ba 5p."], "caution": "The crystal's structure or ground state is in some doubt; see the notes after the results.", "values": {"filled_shells": {"Ba 5p": {"electrons_per_atom": 6.0, "centre_eV": -13.43, "lower_mark_eV": -13.8, "upper_mark_eV": -13.0}, "As 4s": {"electrons_per_atom": 1.8, "centre_eV": -9.51, "lower_mark_eV": -11.4, "upper_mark_eV": -8.6}, "As 4p": {"electrons_per_atom": 4.7, "centre_eV": -1.45, "lower_mark_eV": -3.1, "upper_mark_eV": -0.5}}, "states_at_the_fermi_level_per_eV_per_atom": 0.029, "mean_states_per_eV_per_atom_in_ranges_from_the_fermi_level": {"−1.5 to 0 eV": 0.91, "−0.3 to 0 eV": 0.14, "0 to 0.3 eV": 0.038, "0 to 1.5 eV": 0.1}, "shares_at_the_fermi_level_percent": {"As 4p": 65, "Ba 5d": 21, "Ca 3d": 6, "As 4s": 3, "the rest": 5}, "states_at_the_fermi_level_per_eV_per_atom_of_its_element": {"Ba 5d": 0.018, "Ca 3d": 0.008, "As 4s": 0.002, "As 4p": 0.042}}, "structure": {"cell": {"a": 17.297, "b": 4.928, "c": 7.199, "beta": 108.87}, "sites": [["Ba", "2a", 0, 0, 0], ["Ba", "4i", 0.138, 0, 0.5602], ["Ca", "4i", 0.3302, 0, 0.0014], ["As", "4i", 0.2109, 0, 0.2013], ["As", "4i", 0.4937, 0, 0.3224]], "relaxed_in": "r²SCAN+rVV10", "starting_structure": "a calculated one from the Alexandria database"}, "ground_state": {"method": "r²SCAN+rVV10", "program": "our DFT code", "energy_above_hull_meV_per_atom": 51, "magnetic_order": "none"}, "notes_on_the_results": {"notes": ["Within 1.5 eV of the Fermi level the density of states, per eV and atom and averaged over about 0.1 eV, is highest (1.55) at −0.90 eV. It stays above half of that from −1.23 to −0.38 eV. Within 1.5 eV of the Fermi level it is lowest (0.020) at +0.05 eV.", "The remaining notes are on the crystal's structure and ground state.", "The ground state's bands, in r²SCAN+rVV10, touch or overlap only slightly, and that functional can close a real gap."]}, "run_times": {"this_property": ["Our DFT code, r²SCAN+rVV10 single point with density of states, 2 runs (9 atoms, 180 k-points, 1,960-point k-mesh for the density of states): 69 to 72 s each on 16 vCPUs (AMD EPYC).", "Of these, the runs added for the analysis of the shells (methods run: r²SCAN+rVV10) used 19 vCPU-minutes.", "Of these, the runs added for the analysis of the Fermi level (methods run: r²SCAN+rVV10) used 18 vCPU-minutes.", "A calculation may also rest on runs that weren't added for it."]}}